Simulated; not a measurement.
{"material": "amorphous SiO₂/largely crystalline HfO₂ with an oxide layer of 75% Gd and 25% Zr", "family": "dipole layers between amorphous silica and largely crystalline hafnia", "design": {"dopant": "Zr", "codopant": "Gd", "share": 75}, "added_cations_1e14_per_cm2": {"Gd": 5.44, "Zr": 1.81}, "method": "Learned potentials made this structure. NEP89 quenched the two films, and PET-MAD relaxed them, and then, with every mass set to 25 u, melted the middle of the stack at 5000 K, held it at 3200 K for 4.5 ps, cooled it to 1400 K in 9 ps and then to 100 K, and relaxed it. r²SCAN in VASP at 420 eV (PAW, Γ point, dipole correction) then relaxed it for up to 12 steps, towards 0.12 eV/Å. Atoms tagged 0 stayed where the potentials put them, and those tagged 2 moved as one body. A threshold shift is the vacuum step of a blank, which is the same stack with a layer of HfO₂, less this stack's. The learned potential is poor for open 4f shells, so it melted Y in place of Gd, and only the DFT relaxation tells the two apart. There Gd is trivalent, with its 4f electrons held in the core, so their levels are left out of the gap. Our DFT code has no PAW file of Eu, Gd or Yb with 4f in the core, so VASP calculated these cells. The undoped ones are our DFT code's.", "check_against_measurements": "This method missed its check: for six elements, differences between mean shifts were 0.32 V off, where 0.25 was allowed and predicting no change gives 0.44. That supports a large change's direction, and not its size. The other quantities are unchecked. Measured with Gd alone, in other stacks: about −0.35 V from a cap of unknown dose, though +0.11 V without the gate's silicon overlayer (Caraveo-Frescas et al., Applied Physics Letters, 2012). No measured shift was compared for Zr.", "limits": "There is no silicon channel, gate metal or fixed charge, and the layer was put at the interface by hand. The potentials have no explicit long-range electrostatics. PET-MAD's energies favour large dipoles more than r²SCAN's do, so it probably exaggerates differences between layers. The slab's free faces can set its gap. The melt's height is fixed by an assumed volume for each oxide, which the added thickness mostly repeats.", "note": "This is one small glass. Its step scatters from glass to glass by 0.6 to 1.2 V, depending on the layer, so only the mean of many is a prediction. A state's shares are of its weight inside VASP's PAW spheres, and another division would give other shares.", "zero_of_the_shifts": "The blank only adds HfO₂ to HfO₂, which should shift nothing, yet its vacuum step lies 0.26 ± 0.05 V from that of the stack with no layer, for an unknown cause. So the zero of these shifts is unsure by about that much, and those from the blank were mostly more negative than the measured ones. This layer's mean shift is negative from the blank and positive from the stack with no layer, so the calculation doesn't show which way it moves a threshold.", "threshold_shift_of_all_cells_V": {"mean": -0.244, "standard_error": 0.07, "cells": 128, "mean_from_the_stack_with_no_layer": 0.021}, "r2SCAN": {"vacuum_step_hafnia_less_silica_eV": -2.771, "slab_gap_eV": 3.418, "highest_filled_state_shares": {"O": 0.94, "Si": 0.01, "Hf": 0.0, "Gd": 0.05, "Zr": 0.0}, "lowest_empty_state_shares": {"O": 0.14, "Si": 0.0, "Hf": 0.85, "Gd": 0.0, "Zr": 0.01}, "threshold_shift_V": 2.023, "largest_force_left_eV_per_angstrom": 0.195, "dopants": {"Gd": {"effective_coordination_number": 4.91, "oxygen_bond_angstrom": 2.282, "share_of_its_oxygens_on_Si": 0.23, "share_of_its_oxygens_on_Hf": 0.73}, "Zr": {"effective_coordination_number": 5.57, "oxygen_bond_angstrom": 2.076, "share_of_its_oxygens_on_Si": 0.25, "share_of_its_oxygens_on_Hf": 0.58}}, "Si_O_Si_bridges": 43, "oxygens_on_one_Si": 10, "O_O_bonds": 0}, "structure_from_the_learned_potentials": {"cell_angstrom": [10.5, 10.5, 29.0], "elements": "O Si Si O Si Si O O O O O O O O Si Si O Si O O Si O Si O O O O O O O O O Si Si Si Si O Si O O O O O O O O O Si Si Si O O Si O Si Si Si O O Si O Si O O O O O O O O Si O O O O Hf O Hf Hf O O Hf O O Hf O O O O O O O O O Hf O O O O Hf Hf O Hf Hf Hf O O Hf O Hf O O Hf Hf Hf O Hf O Hf Hf O Hf O O O O O O O O O O O O Hf O O Hf O O Hf Hf O O Gd Gd Gd O O O Gd O O Gd O O O Zr O Gd O O O Zr O", "tags": "001111010100100111101010100001111000001110011111100001000101111000001001212112212111211222221112121212211222212222211212111111122121111222211212111111111111111111111", "positions_angstrom": [[3.792, 8.636, 7.598], [7.759, 6.128, 5.865], [9.942, 1.086, 9.36], [5.094, 7.548, 12.562], [10.484, 8.754, 8.85], [1.72, 10.118, 10.729], [2.529, 9.743, 5.668], [4.038, 5.11, 9.764], [0.84, 8.974, 7.472], [9.658, 7.378, 8.883], [9.82, 1.981, 8.0], [0.315, 0.647, 5.98], [1.094, 8.778, 10.033], [5.934, 2.507, 5.574], [5.158, 8.145, 8.339], [6.406, 0.917, 11.972], [8.324, 6.011, 12.193], [3.174, 1.226, 9.003], [6.517, 0.86, 10.308], [5.305, 6.587, 7.956], [9.034, 1.944, 12.099], [7.894, 6.068, 7.476], [8.315, 7.625, 12.326], [7.062, 10.428, 5.528], [5.62, 3.08, 9.901], [6.581, 5.103, 5.416], [7.075, 1.338, 7.726], [5.059, 8.904, 5.291], [7.426, 7.683, 5.456], [5.096, 8.398, 9.938], [7.294, 8.25, 11.259], [5.971, 2.137, 12.94], [9.137, 4.817, 11.417], [0.003, 4.905, 6.003], [1.467, 10.311, 6.753], [2.9, 5.617, 5.798], [6.392, 8.9, 7.596], [5.436, 4.038, 5.882], [3.756, 3.875, 11.959], [7.604, 7.854, 13.841], [9.15, 1.928, 10.479], [0.161, 3.307, 5.85], [8.515, 2.015, 5.677], [9.739, 8.315, 12.389], [1.719, 9.899, 12.3], [0.841, 0.887, 10.17], [2.996, 2.673, 9.721], [8.515, 8.295, 15.181], [6.035, 1.712, 9.02], [7.073, 1.446, 6.108], [10.377, 5.223, 7.602], [4.625, 1.343, 8.306], [3.629, 8.592, 5.962], [8.824, 5.026, 9.808], [6.535, 8.962, 5.957], [9.963, 1.967, 6.38], [4.356, 5.309, 8.221], [8.388, 3.512, 12.211], [9.2, 5.596, 5.282], [4.146, 3.614, 10.442], [3.176, 0.032, 10.116], [5.7, 8.576, 11.441], [9.488, 10.052, 9.007], [1.372, 5.433, 5.33], [4.016, 4.548, 5.21], [2.956, 5.472, 7.423], [5.168, 4.098, 7.497], [2.117, 0.875, 7.827], [10.176, 1.798, 13.212], [3.246, 7.139, 5.39], [9.157, 5.873, 8.455], [10.023, 7.805, 15.109], [4.31, 7.377, 23.79], [5.841, 3.578, 18.042], [0.813, 10.192, 23.745], [6.044, 10.348, 19.74], [4.322, 9.156, 20.14], [0.812, 3.572, 22.255], [4.313, 8.823, 22.268], [4.486, 1.125, 19.588], [6.064, 4.987, 21.773], [2.574, 4.99, 19.625], [6.558, 6.71, 19.075], [5.475, 5.462, 14.9], [4.311, 3.571, 22.257], [9.844, 3.985, 17.975], [2.475, 1.02, 17.937], [6.064, 10.237, 21.783], [0.811, 4.937, 23.73], [7.81, 10.191, 23.744], [7.814, 4.938, 23.73], [2.562, 4.986, 21.774], [7.832, 4.162, 19.917], [1.221, 6.15, 17.128], [2.537, 10.173, 19.606], [7.809, 2.133, 23.786], [1.859, 4.709, 14.927], [7.809, 7.378, 23.788], [0.795, 0.974, 19.852], [6.061, 6.233, 23.36], [7.765, 7.978, 18.261], [4.31, 2.131, 23.788], [0.812, 8.825, 22.27], [5.471, 7.437, 14.485], [6.535, 0.214, 16.012], [2.562, 2.457, 21.972], [9.562, 7.71, 21.978], [7.812, 8.824, 22.268], [9.56, 10.237, 21.788], [5.844, 4.982, 19.543], [6.061, 7.71, 21.977], [2.561, 10.238, 21.785], [9.561, 6.232, 23.36], [9.56, 0.99, 23.369], [2.561, 6.233, 23.36], [1.0, 6.295, 19.82], [9.731, 5.088, 19.681], [0.812, 2.134, 23.784], [9.485, 0.001, 19.588], [6.061, 0.986, 23.366], [7.488, 7.655, 16.279], [0.673, 7.719, 18.378], [4.03, 5.857, 18.609], [9.64, 1.249, 17.901], [0.833, 3.714, 20.053], [5.377, 9.498, 15.039], [8.411, 9.939, 15.354], [9.561, 2.458, 21.974], [4.316, 10.189, 23.742], [8.92, 4.454, 15.15], [4.313, 4.937, 23.73], [9.28, 6.641, 18.556], [2.334, 8.873, 17.998], [0.841, 8.976, 20.121], [0.149, 4.594, 15.999], [9.562, 4.986, 21.772], [6.06, 2.458, 21.973], [7.81, 3.572, 22.255], [2.562, 7.712, 21.978], [4.217, 3.802, 20.176], [4.176, 2.335, 18.092], [2.562, 0.988, 23.367], [7.798, 9.072, 20.11], [0.812, 7.378, 23.789], [3.251, 9.765, 16.131], [2.045, 4.939, 12.734], [3.309, 5.689, 16.343], [2.0, 7.019, 13.196], [7.98, 0.751, 12.45], [7.376, 2.071, 15.859], [7.953, 2.727, 17.972], [7.668, 1.15, 19.59], [0.617, 2.627, 16.209], [10.206, 0.946, 15.165], [3.768, 7.618, 15.6], [0.188, 4.752, 11.724], [6.561, 9.76, 17.823], [0.907, 8.505, 13.525], [1.381, 9.985, 15.075], [6.984, 3.727, 14.207], [2.591, 3.678, 17.977], [5.558, 10.029, 12.167], [9.611, 9.084, 18.128], [0.854, 2.328, 18.302], [4.77, 1.127, 16.622]]}, "structure_after_r2SCAN": {"cell_angstrom": [10.5, 10.5, 29.0], "elements": "O Si Si O Si Si O O O O O O O O Si Si O Si O O Si O Si O O O O O O O O O Si Si Si Si O Si O O O O O O O O O Si Si Si O O Si O Si Si Si O O Si O Si O O O O O O O O Si O O O O Hf O Hf Hf O O Hf O O Hf O O O O O O O O O Hf O O O O Hf Hf O Hf Hf Hf O O Hf O Hf O O Hf Hf Hf O Hf O Hf Hf O Hf O O O O O O O O O O O O Hf O O Hf O O Hf Hf O O Gd Gd Gd O O O Gd O O Gd O O O Zr O Gd O O O Zr O", "tags": "001111010100100111101010100001111000001110011111100001000101111000001001212112212111211222221112121212211222212222211212111111122121111222211212111111111111111111111", "positions_angstrom": [[3.792, 8.636, 7.598], [7.759, 6.128, 5.865], [9.924, 1.04, 9.314], [5.098, 7.29, 12.45], [10.491, 8.725, 8.839], [1.718, 10.106, 10.705], [2.529, 9.743, 5.668], [4.071, 5.062, 9.77], [0.84, 8.974, 7.472], [9.673, 7.346, 8.932], [9.82, 1.981, 8.0], [0.315, 0.647, 5.98], [1.101, 8.757, 10.023], [5.934, 2.507, 5.574], [5.158, 8.145, 8.339], [6.369, 0.696, 11.909], [8.423, 5.881, 12.136], [3.18, 1.225, 9.001], [6.431, 0.727, 10.264], [5.305, 6.587, 7.956], [8.964, 1.844, 11.993], [7.894, 6.068, 7.476], [8.304, 7.487, 12.113], [7.062, 10.428, 5.528], [5.741, 3.048, 9.866], [6.581, 5.103, 5.416], [7.075, 1.338, 7.726], [5.059, 8.904, 5.291], [7.426, 7.683, 5.456], [4.978, 8.342, 9.917], [7.246, 7.984, 11.02], [5.848, 1.835, 12.921], [9.098, 4.654, 11.306], [0.003, 4.905, 6.003], [1.467, 10.311, 6.753], [2.9, 5.617, 5.798], [6.392, 8.9, 7.596], [5.436, 4.038, 5.882], [4.008, 3.828, 11.98], [7.54, 7.744, 13.584], [9.043, 1.838, 10.384], [0.161, 3.307, 5.85], [8.515, 2.015, 5.677], [9.683, 8.273, 12.165], [1.722, 9.858, 12.276], [0.806, 0.864, 10.166], [3.066, 2.651, 9.789], [8.447, 8.08, 14.93], [6.052, 1.659, 8.998], [7.073, 1.446, 6.108], [10.377, 5.223, 7.602], [4.625, 1.343, 8.306], [3.629, 8.592, 5.962], [8.756, 4.956, 9.736], [6.535, 8.962, 5.957], [9.963, 1.967, 6.38], [4.356, 5.309, 8.221], [8.271, 3.39, 12.093], [9.2, 5.596, 5.282], [4.285, 3.57, 10.435], [3.169, 0.024, 10.105], [5.684, 8.348, 11.358], [9.478, 10.009, 8.969], [1.372, 5.433, 5.33], [4.016, 4.548, 5.21], [2.956, 5.472, 7.423], [5.168, 4.098, 7.497], [2.117, 0.875, 7.827], [10.155, 1.717, 13.04], [3.246, 7.139, 5.39], [9.157, 5.873, 8.455], [9.936, 7.534, 14.869], [4.236, 7.12, 23.413], [5.764, 3.394, 17.701], [0.739, 9.934, 23.368], [5.974, 10.116, 19.377], [4.245, 8.914, 19.78], [0.738, 3.314, 21.878], [4.239, 8.566, 21.891], [4.457, 0.898, 19.303], [5.99, 4.729, 21.396], [2.495, 4.774, 19.283], [6.5, 6.469, 18.733], [5.383, 5.276, 14.784], [4.237, 3.313, 21.88], [9.842, 3.777, 17.672], [2.462, 0.796, 17.656], [5.99, 9.979, 21.406], [0.737, 4.679, 23.353], [7.736, 9.933, 23.368], [7.74, 4.68, 23.353], [2.488, 4.728, 21.397], [7.771, 3.941, 19.572], [1.145, 5.917, 16.832], [2.457, 9.916, 19.264], [7.735, 1.876, 23.409], [1.774, 4.552, 14.592], [7.735, 7.12, 23.412], [0.717, 0.716, 19.504], [5.987, 5.975, 22.983], [7.68, 7.746, 17.937], [4.236, 1.874, 23.411], [0.738, 8.567, 21.893], [5.478, 7.243, 14.368], [6.464, 0.02, 15.699], [2.488, 2.199, 21.596], [9.488, 7.453, 21.602], [7.738, 8.566, 21.892], [9.486, 9.979, 21.412], [5.766, 4.76, 19.204], [5.987, 7.452, 21.6], [2.487, 9.98, 21.409], [9.487, 5.974, 22.983], [9.486, 0.732, 22.992], [2.487, 5.975, 22.983], [0.921, 6.059, 19.47], [9.669, 4.876, 19.338], [0.738, 1.876, 23.408], [9.414, -0.229, 19.216], [5.987, 0.728, 22.99], [7.365, 7.391, 15.965], [0.581, 7.488, 18.025], [3.978, 5.641, 18.349], [9.609, 1.022, 17.546], [0.772, 3.477, 19.731], [5.306, 9.297, 14.782], [8.332, 9.7, 15.17], [9.487, 2.2, 21.598], [4.242, 9.932, 23.365], [8.805, 4.22, 15.026], [4.239, 4.679, 23.354], [9.196, 6.424, 18.233], [2.233, 8.637, 17.692], [0.752, 8.724, 19.775], [0.103, 4.399, 15.699], [9.488, 4.728, 21.396], [5.986, 2.2, 21.597], [7.736, 3.315, 21.879], [2.488, 7.454, 21.601], [4.141, 3.539, 19.811], [4.13, 2.14, 17.848], [2.488, 0.73, 22.991], [7.72, 8.828, 19.758], [0.738, 7.12, 23.412], [3.199, 9.595, 15.863], [2.08, 4.817, 12.42], [3.311, 5.424, 16.011], [1.972, 6.894, 12.98], [7.955, 0.619, 12.379], [7.378, 1.826, 15.536], [7.918, 2.552, 17.58], [7.603, 0.902, 19.198], [0.618, 2.451, 15.929], [10.088, 0.764, 14.961], [3.742, 7.425, 15.394], [0.15, 4.457, 11.549], [6.464, 9.497, 17.485], [0.844, 8.357, 13.322], [1.242, 9.738, 14.921], [6.834, 3.559, 13.998], [2.545, 3.462, 17.663], [5.623, 9.774, 12.116], [9.522, 8.854, 17.781], [0.823, 2.113, 17.981], [4.782, 0.981, 16.377]]}, "run_times": ["melt and quench of 2 cells with the learned potential PET-MAD, 64 runs (165 atoms): 2,067 to 12,737 s each on 4 vCPUs (AMD EPYC, Intel Xeon).", "r²SCAN relaxation in VASP, 128 runs (165 atoms): 1,001 to 4,158 s each on 16 vCPUs (AMD EPYC, Intel Xeon).", "HSE06 single point in VASP, 4 runs (165 atoms): 1,374 to 1,859 s each on 16 vCPUs (AMD EPYC, Intel Xeon)."]}